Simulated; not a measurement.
{"formula": "AgCuIn2Te2Se2", "space_group": "C2", "property": "Raman spectrum", "method": {"name": "harmonic modes at Γ, from force constants by displacements in r²SCAN+rVV10, and Born charges and Raman tensors by perturbation theory in r²SCAN, with Placzek's formula for a powder's areas at 532 nm and 300 K, off resonance", "program": "The DFT code, with our own scripts for the modes, their symmetries and their areas", "known_error": "In our tests on 40 insulators, half of 110 measured Raman lines were met within 1.4%, and nine in ten within 7%."}, "notes": ["Strongest means of largest area. Widths aren't calculated, and a narrow line may stand taller.", "Only a few kinds of bond are examined in naming a mode's motion, so it may also stretch others.", "Copper's filled 3d levels lie too high in r²SCAN, which often makes the gap far too narrow, so the electrons' response may be several times too large.", "Stability away from Γ wasn't calculated.", "The values leave out spin–orbit coupling.", "The remaining notes are on the crystal's structure and ground state.", "The ground state's two gaps alone don't show whether spin–orbit coupling has inverted the bands.", "r²SCAN+rVV10 puts Cu's and Ag's filled d levels too high, so such a compound's gap is typically 0.6 to 1.1 eV too narrow, and can close.", "With spin–orbit coupling a gap in r²SCAN+rVV10 is usually too narrow, unless the bands are inverted, so it needn't be nearer the real one than the gap without."], "caution": "Some of these results are doubtful; see the notes after them.", "structure": {"cell": {"a": 8.601, "b": 12.203, "c": 6.131, "beta": 134.63}, "sites": [["Ag", "2a", 0, 0, 0], ["Cu", "2b", 0, 0.2774, 0.5], ["In", "2a", 0, 0.5085, 0], ["In", "2b", 0, 0.7693, 0.5], ["Te", "4c", 0.2244, 0.1469, 0.961], ["Se", "4c", 0.2337, 0.384, 0.4908]], "relaxed_in": "r²SCAN+rVV10", "starting_structure": "a calculated one from the Materials Project"}, "values": {"lines_allowed_by_symmetry": 21, "strongest_line_cm-1": null, "strongest_line_percent_of_area": null, "strongest_line_efficiency_1e-9_per_cm_per_sr": null, "total_efficiency_1e-9_per_cm_per_sr": null, "lines": [{"frequency_cm-1": 35, "symmetry": "B", "area_percent_of_strongest": null, "kinetic_energy_and_motion": "Ag 34%, Te 20%, Se 15%"}, {"frequency_cm-1": 37, "symmetry": "B", "area_percent_of_strongest": null, "kinetic_energy_and_motion": "Ag 40%, Te 18%, Se 18%"}, {"frequency_cm-1": 50, "symmetry": "A", "area_percent_of_strongest": null, "kinetic_energy_and_motion": "Ag 39%, In 28%, Te 22%"}, {"frequency_cm-1": 59, "symmetry": "B", "area_percent_of_strongest": null, "kinetic_energy_and_motion": "In 42%, Te 38%"}, {"frequency_cm-1": 62, "symmetry": "B", "area_percent_of_strongest": null, "kinetic_energy_and_motion": "In 54%, Se 26%"}, {"frequency_cm-1": 64, "symmetry": "A", "area_percent_of_strongest": null, "kinetic_energy_and_motion": "In 32%, Te 26%, Cu 25%"}, {"frequency_cm-1": 114, "symmetry": "B", "area_percent_of_strongest": null, "kinetic_energy_and_motion": "Ag 44%, Te 25%, Cu 22%"}, {"frequency_cm-1": 125, "symmetry": "B", "area_percent_of_strongest": null, "kinetic_energy_and_motion": "Cu 32%, Ag 31%, In 24%"}, {"frequency_cm-1": 129, "symmetry": "A", "area_percent_of_strongest": null, "kinetic_energy_and_motion": "Te 40%, Ag 34%, In 17%"}, {"frequency_cm-1": 144, "symmetry": "A", "area_percent_of_strongest": null, "kinetic_energy_and_motion": "Se 42%, Te 29%, In 16%"}, {"frequency_cm-1": 146, "symmetry": "A", "area_percent_of_strongest": null, "kinetic_energy_and_motion": "Te 61%, Se 30%"}, {"frequency_cm-1": 152, "symmetry": "B", "area_percent_of_strongest": null, "kinetic_energy_and_motion": "Cu 48%, Te 38%; stretches Cu–Te"}, {"frequency_cm-1": 153, "symmetry": "A", "area_percent_of_strongest": null, "kinetic_energy_and_motion": "Te 59%"}, {"frequency_cm-1": 166, "symmetry": "A", "area_percent_of_strongest": null, "kinetic_energy_and_motion": "Se 59%, Cu 22%"}, {"frequency_cm-1": 168, "symmetry": "B", "area_percent_of_strongest": null, "kinetic_energy_and_motion": "Se 47%, Cu 21%, In 20%; stretches Cu–Se"}, {"frequency_cm-1": 174, "symmetry": "B", "area_percent_of_strongest": null, "kinetic_energy_and_motion": "In 49%, Te 48%"}, {"frequency_cm-1": 179, "symmetry": "B", "area_percent_of_strongest": null, "kinetic_energy_and_motion": "In 41%, Te 37%"}, {"frequency_cm-1": 186, "symmetry": "A", "area_percent_of_strongest": null, "kinetic_energy_and_motion": "Se 60%, In 23%"}, {"frequency_cm-1": 188, "symmetry": "B", "area_percent_of_strongest": null, "kinetic_energy_and_motion": "Se 58%, In 36%"}, {"frequency_cm-1": 197, "symmetry": "B", "area_percent_of_strongest": null, "kinetic_energy_and_motion": "Se 65%, In 31%"}, {"frequency_cm-1": 197, "symmetry": "A", "area_percent_of_strongest": null, "kinetic_energy_and_motion": "Se 57%, In 32%"}], "optical_modes_by_where_symmetry_allows_them": {"Raman and infrared": "9A + 12B"}, "mean_electronic_permittivity": null}, "ground_state": {"method": "r²SCAN+rVV10", "program": "dft", "energy_above_hull_meV_per_atom": 26, "magnetic_order": "none"}, "notes_on_the_results": {"notes": ["In r²SCAN+rVV10 the crystal has almost no gap, so any laser would be in resonance.", "In r²SCAN+rVV10 the least direct gap is only 0.23 eV, under our limit of 0.3 eV, below which the response to a field may not be converged.", "In r²SCAN+rVV10 the least direct gap is only 0.23 eV, under our limit of 0.7 eV, below which a response of third order depends strongly on the gap, and may not be converged. So the lines' areas, the permittivity and any longitudinal frequency are unsettled, and nothing that rests on them counts as a value.", "Its lines under 50 cm⁻¹ aren't counted among the strongest, in the shares or in the efficiencies. They lie close to the laser's own line, and their areas go nearly as the inverse square of an unsure frequency. As calculated, and in percent of the strongest line above 50 cm⁻¹, those areas are 11 at 35 and 7 at 37 cm⁻¹.", "By the unsettled areas, the line of largest area above 50 cm⁻¹, at 146 cm⁻¹ and of symmetry A, has an efficiency of 55979 × 10⁻⁹ per cm and steradian, and 40% of the area of all the transverse lines above 50 cm⁻¹. Together, they have 141315 × 10⁻⁹ per cm and steradian.", "In the vibration at 146 cm⁻¹, with the largest move of an atom taken as 0.1 Å, the first-order changes of length include +0.06 Å for Cu–Se (2.43 Å long), +0.08 Å for Cu–Te (2.57 Å long), −0.05 to 0.00 Å for In–Se (2.63 to 2.65 Å long, and changing most at 2.65) and −0.12 to +0.01 Å for In–Te (2.78 to 2.79 Å long).", "For the three strongest lines above 50 cm⁻¹ by the unsettled areas, the sites with at least 15% of the kinetic energy are: Te (61%) and Se (30%) in the A line at 146 cm⁻¹; Se (42%) and Te (29%) in the A line at 144 cm⁻¹; In2 (27%), Te (26%) and Cu (25%) in the A line at 64 cm⁻¹. An element's sites are numbered in the structure's order.", "With a least direct gap of only 0.23 eV in r²SCAN+rVV10, the Raman strengths are rough, and in our test a gap of 1.2 eV gave ZnO the wrong strongest line. They grow fast as a gap narrows, so any error in the gap shows in them, and a laser of 2.33 eV that is near the real gap, or above it, gives other strengths, by resonance.", "Polar modes are given at their transverse frequencies, with only the Raman area that is scattered within about 15 cm⁻¹ of those. Their longitudinal and oblique waves scatter at other frequencies, up to 206 cm⁻¹, and are left out of the lines, the total and the shares."]}, "run_times": {"this_property": ["r²SCAN+rVV10 finite-difference Γ-point phonons with their ground state (8 atoms, 189 k-points): 12 s on one H100 GPU.", "r²SCAN+rVV10 finite-difference Γ-point phonons with their ground state (8 atoms, 720 k-points): 15 min on 16 vCPUs (Intel Xeon).", "r²SCAN DFPT permittivity and Born charges with their ground state (8 atoms, 189 k-points, 825-point k-mesh for the density and further k-points of its own for the field's response): 4.6 min on 16 vCPUs (Intel Xeon).", "r²SCAN DFPT Raman tensors and χ⁽²⁾ with their ground state (8 atoms, 4×4×4 k-mesh, 972-point k-mesh for the density and further k-points of its own for the field's response): 38 min on 16 vCPUs (AMD EPYC).", "Together these used 15 vCPU-hours and 12 s of an H100."]}}